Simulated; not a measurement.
{"formula": "BiB3O6", "space_group": "C2", "property": "Seebeck coefficient against doping and temperature", "of": {"carriers": "holes"}, "method": {"name": "Boltzmann equation at a constant relaxation time, on r²SCAN's bands with spin–orbit coupling", "program": "The DFT code and BoltzTraP2 26.3.1", "known_error": "In our only tests with gaps over 1 eV in r²SCAN, on three oxides and TiCoSb, whose gaps reach 2.2 eV, it fell short of all 14 measured coefficients, typically by a third."}, "notes": ["BoltzTraP2 interpolated the bands from 328 k-points that symmetry leaves distinct, and misses further points near the edges by about 1 meV.", "Each mass is that of one parabolic band with as many holes and the same conductivity or Seebeck coefficient.", "While one sign of carrier conducts, the coefficient depends on how the relaxation time changes with energy, and not on its length. The second set of values has scattering in proportion to the density of states, which in doped crystals missed measurements by more, nearly always falling short, and sometimes had the wrong sign.", "Doping only moves the Fermi level in the static crystal's bands, which is crude at 10²¹ per cm³. Phonon drag and polarons are left out, and whether the crystal can be so doped or so heated isn't calculated.", "The remaining notes are on the crystal's structure and ground state.", "A real form can lie above another if it is made at high pressure or temperature. DFT can also misrank two forms, as r²SCAN puts rutile above anatase, and hcp Co above bcc.", "With spin–orbit coupling a gap in r²SCAN is usually too narrow, so it needn't be nearer the real one than the gap without."], "caution": "Some of these results are doubtful; see the notes after them.", "structure": {"cell": {"a": 7.09, "b": 5.079, "c": 6.546, "beta": 105.24}, "sites": [["Bi", "2a", 0, 0, 0], ["B", "2b", 0, 0.7148, 0.5], ["B", "4c", 0.2485, 0.5587, 0.3051], ["O", "4c", 0.0928, 0.8897, 0.6829], ["O", "4c", 0.1478, 0.5491, 0.4519], ["O", "4c", 0.2084, 0.7034, 0.1227]], "relaxed_in": "r²SCAN", "starting_structure": "a measured one from the Crystallography Open Database"}, "values": {"net_doping_per_cm3": [1e+18, 1e+19, 1e+20, 1e+21], "seebeck_coefficient_microvolt_per_K": {"300 K": [645, 447, 252, 78], "600 K": [723, 525, 327, 143], "900 K": [770, 572, 375, 184]}, "seebeck_coefficient_with_scattering_by_density_of_states_microvolt_per_K": {"300 K": [592, 395, 210, 53], "600 K": [679, 481, 285, 100], "900 K": [725, 526, 329, 139]}, "seebeck_coefficient_by_axis_microvolt_per_K": {"best conducting": {"300 K": [651, 453, 258, 79], "600 K": [727, 528, 331, 145], "900 K": [774, 575, 378, 187]}, "second": {"300 K": [640, 442, 248, 77], "600 K": [719, 520, 323, 138], "900 K": [764, 566, 368, 176]}, "third": {"300 K": [604, 407, 214, 65], "600 K": [701, 504, 309, 145], "900 K": [788, 591, 395, 225]}}, "conductivity_over_relaxation_time_1e18_per_ohm_m_s": {"300 K": [0.011, 0.11, 1.1, 9.8], "600 K": [0.0099, 0.099, 0.98, 8.8], "900 K": [0.0086, 0.086, 0.85, 7.9]}, "conductivity_over_relaxation_time_by_axis_1e18_per_ohm_m_s": {"best conducting": {"300 K": [0.019, 0.19, 1.9, 18], "600 K": [0.017, 0.17, 1.7, 16], "900 K": [0.015, 0.15, 1.5, 14]}, "second": {"300 K": [0.013, 0.13, 1.3, 11], "600 K": [0.011, 0.11, 1.1, 9.9], "900 K": [0.0096, 0.095, 0.94, 8.6]}, "third": {"300 K": [0.0015, 0.015, 0.14, 0.82], "600 K": [0.001, 0.01, 0.097, 0.78], "900 K": [0.00086, 0.0086, 0.085, 0.78]}}, "fermi_level_below_the_valence_band_top_eV": {"300 K": [-0.13, -0.07, 0.0, 0.1], "600 K": [-0.31, -0.19, -0.07, 0.08], "900 K": [-0.52, -0.34, -0.16, 0.04]}, "conductivity_mass_in_electron_masses": {"300 K": [2.5, 2.5, 2.5, 2.9], "600 K": [2.9, 2.9, 2.9, 3.2], "900 K": [3.3, 3.3, 3.3, 3.6]}, "seebeck_mass_in_electron_masses": {"300 K": [3.2, 3.2, 3.2, 2.7], "600 K": [3.0, 3.0, 2.9, 2.8], "900 K": [2.8, 2.8, 2.8, 2.8]}, "highest_power_factor_over_relaxation_time_1e10_W_per_m_K2_s": {"300 K": 8.7, "600 K": 18, "900 K": 27}, "doping_at_that_power_factor_per_cm3": {"300 K": 3e+20, "600 K": 8e+20, "900 K": 1e+21}, "seebeck_coefficient_at_that_power_factor_microvolt_per_K": {"300 K": 162, "600 K": 162, "900 K": 184}, "gap_of_these_bands_eV": 3.99}, "ground_state": {"method": "r²SCAN", "program": "dft", "energy_above_hull_meV_per_atom": 12, "magnetic_order": "none"}, "notes_on_the_results": {"notes": ["The bands have a gap of 3.99 eV, against a gap of 4.42 eV without spin–orbit coupling.", "Within 0.3 eV of their top, the valence bands have maxima at a point near k = (0.9, 0, −0.37) (one valley, in one spin–orbit branch) and at the zone-boundary point k = (1, 0, −0.5) (one valley, in one spin–orbit branch, 0.02 eV lower). Here k is in the reciprocal axes of the conventional cell. Valleys with a barrier of under 15 meV between them count as one. Where the coupling parts the spins, a valley that is named for a point may lie beside it.", "The values without an axis are for grains of all orientations side by side. In so low a symmetry the axes are the conductivity's principal ones, which are found anew at each doping and temperature. It can conduct under 5% as well along the third as it does at best, so the coefficient there is of little use.", "The highest power factor is sought among the dopings of 10¹⁷ to 10²¹ per cm³ that give the coefficient the carriers' own sign, and leave the Fermi level within 0.5 eV of the gap. At 900 K it is still rising at one of those limits.", "The remaining notes are on the crystal's structure and ground state.", "The crystal lies 12 meV per atom above another structure of this formula, one from the Materials Project in space group Pca2_1.", "Without spin–orbit coupling, a wide gap in r²SCAN of an oxide of Bi is typically within about 10% of the measured edge of absorption."]}, "run_times": {"this_property": ["r²SCAN+SOC single point with band energies, 3 runs (10 atoms, 96 k-points): from 8 s (bands at 5 k-points) to 29 s (bands at 250 k-points) on 16 vCPUs (AMD EPYC), summing to 53 s.", "BoltzTraP2, band interpolation and Boltzmann transport (10 atoms, 12 bands, 328 irreducible k-points): 15 s on 4 vCPUs (AMD EPYC).", "BoltzTraP2, band interpolation and search for valleys (10 atoms, 12 bands, 328 irreducible k-points): 8 s on 4 vCPUs (AMD EPYC).", "Together these used 16 vCPU-minutes."]}}